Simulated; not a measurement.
{"formula": "Th2N2S", "space_group": "P-3m1", "property": "electronic permittivity and Born charges", "method": {"name": "HSE06 perturbation theory, with the ions held, on the structure from r²SCAN", "program": "dft", "known_error": "In our tests of HSE06 on 19 crystals without moments, the electronic permittivity was typically 2% from the measured one, and at worst 35% too low."}, "notes": ["The indices and the reflectance, at normal incidence, hold well below the gap and above the vibrations, and the polarisability is by Clausius and Mossotti's relation. A single permittivity is a mean over directions, and the single index and the reflectance follow from the mean electronic permittivity. The principal indices are listed lowest first, and the birefringence is their spread.", "Tensors have x along a and y in the plane of a and b, and a Born tensor is that of the atom at its site's listed position, with a row for each direction of the field.", "The structure's stability wasn't tested in HSE06.", "The values leave out spin–orbit coupling.", "The remaining notes are on the crystal's structure and ground state.", "The gap in r²SCAN is typically 20 to 30% too narrow, by our tests."], "values": {"electronic_permittivity": 6.67, "refractive_index": 2.58, "principal_refractive_indices": [2.581, 2.583, 2.583], "birefringence": 0.002, "reflectance_below_the_gap": 0.195, "electronic_polarisability_Å3_per_formula_unit": 15.2, "electronic_permittivity_tensor": [[6.67, 0, 0], [0, 6.67, 0], [0, 0, 6.66]], "born_charges_e": [{"site": "Th", "mean": 5.2, "tensor": [[5.26, 0, 0], [0, 5.26, 0], [0, 0, 5.07]]}, {"site": "N", "mean": -3.86, "tensor": [[-4.07, 0, 0], [0, -4.07, 0], [0, 0, -3.44]]}, {"site": "S", "mean": -2.68, "tensor": [[-2.39, 0, 0], [0, -2.39, 0], [0, 0, -3.25]]}]}, "structure": {"cell": {"a": 4.017, "c": 6.953}, "sites": [["Th", "2d", "1/3", "2/3", 0.2887], ["N", "2d", "1/3", "2/3", 0.6304], ["S", "1a", 0, 0, 0]], "relaxed_in": "r²SCAN", "starting_structure": "a calculated one from the Materials Project"}, "ground_state": {"method": "r²SCAN", "program": "dft", "energy_above_hull_meV_per_atom": 0, "magnetic_order": "none"}, "run_times": {"this_property": ["HSE06 single point (5 atoms, 75 k-points): 6 s on 16 vCPUs (AMD EPYC).", "HSE06 DFPT permittivity and Born charges with their ground state (5 atoms, 75 k-points, further k-points of its own for the field's response): 22 s on 16 vCPUs (AMD EPYC).", "Together these used 7.5 vCPU-minutes."]}}